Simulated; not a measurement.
{"formula": "Pt2Al3", "space_group": "P-3m1", "property": "relaxed structure and ground state", "method": {"name": "r²SCAN", "program": "dft", "spin_orbit_shift_from": {"band gap": "r²SCAN+SOC", "formation energy": "r²SCAN+SOC"}, "in_general": "The crystal is relaxed with density functional theory in a plane-wave PAW code, using r²SCAN, a meta-GGA functional, with spin. DFT starts from a learned potential's guess (PET-MAD or PET-OMat) where that lies near the starting structure, and from the starting structure too where the guess goes far. A few collinear magnetic orders are tried wherever a moment survives, and the relaxation keeps the starting symmetry unless such an order lowers it. All this is at 0 K, for perfectly ordered crystals, without zero-point energy, spin–orbit coupling, a Hubbard U or long-range dispersion forces."}, "structure": {"cell": {"a": 4.211, "c": 5.189}, "sites": [["Pt", "2d", "1/3", "2/3", 0.1662], ["Al", "1a", 0, 0, 0], ["Al", "2d", "1/3", "2/3", 0.647]], "relaxed_in": "r²SCAN", "starting_structure": "a calculated one from the Materials Project", "before_relaxation": {"space_group": "P-3m1", "cell": {"a": 4.207, "c": 5.189}, "sites": [["Pt", "2d", "1/3", "2/3", 0.1661], ["Al", "1a", 0, 0, 0], ["Al", "2d", "1/3", "2/3", 0.6468]]}}, "values": {"volume_Å3_per_atom": 15.94, "density_g_per_cm3": 9.82, "formation_energy_eV_per_atom": -1.082, "cohesive_energy_eV_per_atom": 5.51, "band_gap_eV": 0.0, "formation_energy_with_spin_orbit_eV_per_atom": -1.064, "band_gap_with_spin_orbit_eV": 0.0, "magnetic_order": "none"}, "notes_on_the_results": {"notes": ["Relaxed Pt₂Al₃: space group P-3m1, 5 atoms in the primitive cell, 15.94 Å³ per atom, 9.82 g/cm³", "Neighbours: Pt has 8 Al at 2.49 to 2.69 Å and 3 Pt at 2.98 Å. Al1 has 6 Pt at 2.58 Å and 6 Al at 3.04 Å. Al2 has 5 Pt (1 at 2.49, 3 at 2.62 and 1 at 2.69 Å) and 6 Al (3 at 2.87 and 3 at 3.04 Å).", "Formation energy: −1.082 eV per atom, from fcc Pt (space group Fm-3m) and fcc Al (space group Fm-3m).", "Cohesive energy: 5.51 eV per atom, from free atoms. The elements' own are Pt 5.68, Al 3.59. The calculated values leave out spin–orbit coupling, which lowers the cohesive energy of this crystal by 0.23 eV per atom, to 5.28. That estimate combines the change in its formation energy with those in the elements' own cohesive energies.", "Magnetism: no moments. No lower state came from starting with parallel spins.", "Band gap (r²SCAN): none, so it is a metal. The density of states at the Fermi level, averaged over about 0.1 eV, is 0.17 per eV per atom.", "In r²SCAN it is a metal with spin–orbit coupling and without it. The coupling hardly changes the density of states at the Fermi level.", "In r²SCAN the coupling raises the formation energy by 0.018 eV per atom, to −1.064."]}, "run_times": {"this_calculation": ["r²SCAN single point, 5 runs (5 atoms): from 5 s (144 k-points, spin-polarised) to 7 s (525 k-points, spin-polarised, light settings) on 4 vCPUs (AMD EPYC), summing to 30 s.", "r²SCAN relaxation (5 atoms, 525 k-points, 5 steps): 9 s on 4 vCPUs (AMD EPYC).", "r²SCAN relaxation (5 atoms, 1,152 k-points, 4 steps): 4 s on 16 vCPUs (AMD EPYC).", "r²SCAN single point with band energies (5 atoms, 800 k-points, bands at 330 k-points): 10 s on 4 vCPUs (AMD EPYC).", "r²SCAN single point with density of states (5 atoms, 288 k-points, 2,304-point k-mesh for the density of states): 8 s on 4 vCPUs (AMD EPYC).", "r²SCAN+SOC single point with density of states (5 atoms, 288 k-points, 2,304-point k-mesh for the density of states): 8 s on 16 vCPUs (AMD EPYC).", "Together these used 7.0 vCPU-minutes."]}}